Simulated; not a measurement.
{"formula": "Fe2Rh6Pt", "space_group": "C2/m", "property": "electric field gradients and quadrupole couplings", "method": {"name": "r²SCAN", "program": "dft", "known_error": "These runs use the DFT code's usual PAW data, as the ground state did."}, "notes": ["The gradients are for atoms at rest. Vzz is the tensor's principal value of largest size. A site's number counts its element's sites in the structure's order.", "Spin–orbit coupling is left out, which can move the gradients at and beside Pt. In our tests it moved some heavy elements' by next to nothing, and Bi's in Bi₂Se₃ by over half.", "We haven't compared a gradient at Pt with measurement, so the known error doesn't cover it.", "The gradients are those of the magnetic state, whose order, uneven filling of the orbitals or slight distortion can give a site a gradient or an asymmetry that the structure's symmetry forbids. Where it makes a site's atoms differ, the largest is given.", "The remaining notes are on the crystal's structure and ground state.", "r²SCAN puts the magnetic metals Cr, Fe and Co too low in energy beside many of their compounds, so one that has been made can seem unstable, most of all where that element is among its competing phases.", "r²SCAN can give a metal moments that are too large, or that the real one lacks, and can choose the wrong order."], "caution": "Some of these results are doubtful; see the notes after them.", "structure": {"cell": {"a": 8.44, "b": 3.805, "c": 8.046, "beta": 107.94}, "sites": [["Fe", "4i", 0.3324, 0, 0.7758], ["Rh", "4i", -0.0001, 0, 0.667], ["Rh", "4i", 0.3326, 0, 0.446], ["Rh", "4i", 0.3342, 0, 0.1146], ["Pt", "2a", 0, 0, 0]], "relaxed_in": "r²SCAN", "starting_structure": "a calculated one from the Alexandria database"}, "values": {"sites": {"Fe": {"Vzz_1e21_V_per_m2": -1.12, "asymmetry": 0.23}, "Rh1": {"Vzz_1e21_V_per_m2": -0.9, "asymmetry": 0.28}, "Rh2": {"Vzz_1e21_V_per_m2": 0.88, "asymmetry": 0.78}, "Rh3": {"Vzz_1e21_V_per_m2": 1.63, "asymmetry": 0.43}, "Pt": {"Vzz_1e21_V_per_m2": -3.98, "asymmetry": 0.38, "Vzz_axis": "at 18° to its shortest bond (to Rh)"}}}, "ground_state": {"method": "r²SCAN", "program": "dft", "energy_above_hull_meV_per_atom": 45, "magnetic_order": "antiferromagnetic"}, "notes_on_the_results": {"notes": ["By Löwdin's projections in the DFT code, Pt's d orbitals hold 8.90 electrons, and dxy + dx²−y² − (dxz + dyz)/2 − dz² is +0.03, with z along the axis of Vzz. These counts move charge from anions to cations, so they compare only between sites with like neighbours, and to about 0.03 electron. A positive imbalance makes Vzz more positive, but uneven p orbitals, which aren't counted, often outweigh it.", "The gradient at Pt is what is left of large parts that cancel.", "At Fe, Rh1, Rh2 and Rh3, a coarser mesh of k-points may change the gradient by up to a quarter, or by 0.04 × 10²¹ V/m² where it is small."]}, "run_times": {"this_property": ["r²SCAN single point with electric field gradients (9 atoms, 3,456 k-points, spin-polarised): 3.6 min on 16 vCPUs (Intel Xeon).", "r²SCAN single point with electric field gradients on a coarser k-mesh as a check (9 atoms, 1,600 k-points, spin-polarised): 1.8 min on 16 vCPUs (Intel Xeon).", "r²SCAN single point (9 atoms, 768 k-points, spin-polarised): 2.0 min on 16 vCPUs (AMD EPYC).", "Together these used 2.0 vCPU-hours."]}}